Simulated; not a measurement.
{"formula": "RuSi4P4", "space_group": "P1", "property": "surface energy and band edges", "of": {"face": "(0 1 0)", "terminations": ["P, with Si at 0.62 Å beneath it as cut", "P, with Ru at 0.10 Å beneath it as cut"]}, "method": {"name": "r²SCAN on a slab", "program": "dft"}, "notes": ["The cut breaks 7.0 Ru–P (2.42 to 2.46 Å) and 7.0 Si–P (2.22 to 2.32 Å) bonds per nm², for the two new faces together.", "The slab's two sides differ, so its energy and stress are their means, and any pair of numbers is in the order of the terminations.", "The slab is bare and stoichiometric. A learned potential (PET-OMat) chose its cut.", "The remaining notes are on the crystal's structure and ground state.", "The gap in r²SCAN is typically 20 to 30% too narrow, by our tests."], "caution": "Some of these results are doubtful; see the notes after them.", "structure": {"cell": {"a": 4.952, "b": 5.652, "c": 6.181, "alpha": 85.5, "beta": 68.24, "gamma": 70.65}, "sites": [["Ru", "1a", 0, 0, 0], ["Si", "1a", 0.2375, 0.3455, 0.4333], ["Si", "1a", 0.3599, 0.5967, 0.8812], ["Si", "1a", 0.6713, 0.777, 0.2267], ["Si", "1a", 0.845, 0.974, 0.6902], ["P", "1a", 0.1609, 0.0181, 0.3199], ["P", "1a", 0.3425, 0.2297, 0.7592], ["P", "1a", 0.6209, 0.4132, 0.1237], ["P", "1a", 0.7677, 0.6447, 0.5643]], "relaxed_in": "r²SCAN", "starting_structure": "a calculated one from the Materials Project", "slab": {"atoms": 36, "thickness_A": 21.3, "surface_cell": {"a": 4.95, "b": 6.18, "gamma": 111.8}}}, "values": {"mean_surface_energy_J_per_m2": null, "ionisation_energy_eV": null, "electron_affinity_eV": null}, "ground_state": {"method": "r²SCAN", "program": "dft", "energy_above_hull_meV_per_atom": 0, "magnetic_order": "none"}, "notes_on_the_results": {"notes": ["As cut, the slab has an electric field inside, from a polar cut or from charge that passes between its sides, and it wasn't relaxed. Another termination of this face needn't have one. Such a field tilts a slab's levels, and makes its energy depend on its thickness. So its figures are unreliable, and none is given as a value."], "on_the_method": {"known_error": "None applies, since it gives no value."}}, "run_times": {"this_property": ["The learned potential PET-OMat, first guess at the structure, which DFT may not use (9 atoms): 14 s on 4 vCPUs (AMD EPYC).", "The learned potential PET-OMat, screening and relaxations of candidate slabs, 6 runs (at most 128 atoms): from 60 s (1 face) to 5.1 min (16 faces) on 16 vCPUs (AMD EPYC), summing to 11 min.", "r²SCAN single point, 45 runs: from 7 s (18 atoms, 60 k-points) to 4.2 min (90 atoms, 50 k-points, cell with vacuum) on 16 vCPUs (AMD EPYC), summing to 61 min.", "r²SCAN single point, 10 runs: from 10 s (9 atoms, 108 k-points) to 19 s (18 atoms, 48 k-points) on 4 vCPUs (AMD EPYC), summing to 2.3 min.", "r²SCAN relaxation in a fixed cell, 9 runs (cell with vacuum): from 18 s (27 atoms, 9 k-points, 10 steps) to 3.2 min (90 atoms, 21 k-points, 9 steps) on 16 vCPUs (AMD EPYC), summing to 13 min.", "HSE06 single point with band energies (9 atoms, 75 k-points, bands at 9 k-points): 15 s on 16 vCPUs (AMD EPYC).", "r²SCAN single point with band energies, 2 runs (9 atoms, bands at 1 k-point): 7 s (60 k-points) and 8 s (75 k-points) on 4 vCPUs (AMD EPYC).", "r²SCAN single point with band energies (90 atoms, 50 k-points, bands at 22 k-points, cell with vacuum): 5.4 min on 16 vCPUs (AMD EPYC).", "HSE06 single point, 3 runs (cell with vacuum): from 9.2 min (27 atoms, 16 k-points) to 35 min (54 atoms, 8 k-points) on 16 vCPUs (AMD EPYC), summing to 70 min.", "Together these used 43 vCPU-hours.", "These runs were for 12 cuts of its faces together."]}}